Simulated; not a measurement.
{"formula": "Mn2Al5", "space_group": "C2/m", "property": "relaxed structure and formation energy", "method": {"name": "r²SCAN", "program": "dft", "known_error": "On magnetic metals in our tests, it missed measured formation enthalpies by 0.08 eV per atom and volumes by 2% on average. Its competing phases and elements may have used any of our builds. Put on one zero, their energies agreed within 0.13 meV per atom in nine of ten, but about one magnetic run in fifty ended in another state."}, "notes": ["A learned potential took the relaxation's first steps, and DFT finished it. No distortion of lower symmetry was looked for, except any that an order of spins or orbitals brings, so the crystal may be unstable against one.", "The hull is built from a list of measured and predicted phases of these elements, in the same method. Most of those were relaxed by a learned potential and then loosely by DFT, which in a few left the potential's cell as it was.", "In our tests the cohesive energies of 22 transition metals missed by 0.4 eV per atom on average, and a compound carries its elements' errors in proportion.", "The states at the Fermi level are averaged over about 0.1 eV.", "A label such as Al1 counts that element's sites, in the structure's order.", "The formation energy is relative to antiferromagnetic δ-Mn (lower in r²SCAN than its usual form) and fcc Al.", "r²SCAN can give a metal moments that are too large, or that the real one lacks, and can choose the wrong order."], "caution": "Some of these results are doubtful; see the notes after them.", "values": {"formation_energy_eV_per_atom": -0.202, "energy_above_hull_meV_per_atom": 38, "cohesive_energy_eV_per_atom": 3.69, "band_gap_eV": 0.0, "states_at_fermi_level_per_eV_per_atom": 0.38, "unenhanced_sommerfeld_coefficient_mJ_per_K2_per_mol_of_atoms": 0.89, "density_g_per_cm3": 3.99, "volume_Å3_per_atom": 14.54, "magnetic_order": "antiferromagnetic", "kind_of_order_is_decided_in_this_method": true, "net_moment_μB_per_formula_unit": 0.0, "dimensions_of_bonding": 3, "is_polar": false, "nearest_neighbours_Å": {"Mn–Al": 2.65}, "neighbours": {"Mn": "10 Al at 2.65 to 2.84 Å and 2 Mn at 2.91 Å [cuboctahedron]", "Al1": "6 Mn (4 at 2.70 and 2 at 2.84 Å) and 6 Al (4 at 2.71 and 2 at 2.73 Å) [cuboctahedron]", "Al2": "3 Mn (1 at 2.66 and 2 at 2.71 Å) and 9 Al at 2.68 to 2.86 Å [cuboctahedron]", "Al3": "4 Mn (2 at 2.65, 1 at 2.67 and 1 at 2.70 Å) and 8 Al at 2.71 to 2.97 Å [cuboctahedron]"}, "lowest_mixture_of_other_formulas": [{"formula": "Mn3Al10", "space_group": "P6_3/mmc", "share_of_atoms": 0.619, "formation_energy_eV_per_atom": -0.214, "structure_is_from": "the Materials Project"}, {"formula": "Mn3Al5", "space_group": "I4/mmm", "share_of_atoms": 0.381, "formation_energy_eV_per_atom": -0.283, "structure_is_from": "Alexandria"}], "energy_above_that_mixture_meV_per_atom": 38}, "structure": {"cell": {"a": 8.592, "b": 3.861, "c": 6.255, "beta": 101.15}, "sites": [["Mn", "4i", 0.2888, 0, 0.844], ["Al", "2a", 0, 0, 0], ["Al", "4i", 0.1448, 0, 0.428], ["Al", "4i", 0.4228, 0, 0.2661]], "relaxed_in": "r²SCAN", "before_relaxation": {"source": "a calculated one from the Alexandria database", "space_group": "R-3m", "cell": {"a": 4.208, "c": 18.741}, "sites": [["Mn", "6c", 0, 0, 0.2745], ["Al", "3a", 0, 0, 0], ["Al", "6c", 0, 0, 0.1394], ["Al", "6c", 0, 0, 0.4074]]}}, "notes_on_the_results": {"notes": ["The crystal's relaxation began in space group R-3m with 7 atoms in the primitive cell, and didn't keep that symmetry.", "Another structure of this formula, one built by analogy with a form of Co₂Al₅, in space group P6_3/mmc, lies 26 meV per atom below the crystal. That structure has a formation energy of −0.228 eV per atom and 14.5 Å³ per atom, and is listed with 28 atoms in its primitive cell. On its own mesh of k-points, that structure's gap is zero in r²SCAN.", "Against the structure on which the magnetic orders were first compared, the lowest one's relaxation strains the crystal by up to 18.2% and shifts atoms by up to 0.06 Å."]}, "run_times": {"relaxation_and_ground_state": ["The learned potential PET-OMat, first guess at the structure, which DFT may not use (7 atoms): 9 s on 4 vCPUs (AMD EPYC).", "r²SCAN single point (7 atoms, 108 k-points, spin-polarised): 9 s on 4 vCPUs (AMD EPYC).", "r²SCAN relaxation, 12 runs (spin-polarised): from 7 s (7 atoms, 392 k-points, 6 steps) to 29 s (14 atoms, 200 k-points, 11 steps) on 16 vCPUs (AMD EPYC), summing to 3.2 min.", "r²SCAN single point, 22 runs: from 5 s (7 atoms, 432 k-points, light settings) to 19 s (14 atoms, 48 k-points, spin-polarised) on 4 vCPUs (AMD EPYC), summing to 4.2 min.", "r²SCAN single point, 13 runs (spin-polarised): from 6 s (14 atoms, 160 k-points, light settings) to 21 s (28 atoms, 108 k-points, light settings) on 16 vCPUs (AMD EPYC), summing to 2.2 min.", "r²SCAN single point with band energies (14 atoms, 440 k-points, bands at 317 k-points, spin-polarised): 21 s on 16 vCPUs (AMD EPYC).", "Together these used 1.8 vCPU-hours."]}}